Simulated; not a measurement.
{"formula": "Sr2IrO5", "space_group": "Pnma", "property": "vacancy", "of": {"defect": "O vacancy", "charge": 0}, "method": {"name": "r²SCAN supercell, relaxed in a fixed cell", "program": "dft", "known_error": "In 25 pure metals the vacancy's energy was 0.3 eV from the measured one on average and up to 1.1 eV off, and O's in twelve oxides 0.8 eV and up to 1.9; no alloy or metallic compound was checked, and of magnetic compounds only two oxides, whose O vacancies were 0.3 and 0.9 eV too high."}, "notes": ["Only the neutral defect was calculated, though in a crystal with a gap a charged one may cost less.", "An element's sites are numbered in the order in which the structure lists them.", "The values leave out spin–orbit coupling.", "The remaining notes are on the crystal's structure and ground state.", "With spin–orbit coupling a gap in r²SCAN is usually too narrow, so it needn't be nearer the real one than the gap without.", "The magnetic orders were compared without spin–orbit coupling, which is strong on Ir, and can change which is lowest.", "r²SCAN can choose the wrong magnetic order, or give one to a crystal that really has none."], "caution": "The crystal's structure or ground state is in some doubt; see the notes after the results.", "structure": {"cell": {"a": 7.161, "b": 5.487, "c": 11.016}, "sites": [["Sr", "4c", 0.0199, 0.25, 0.2136], ["Sr", "4c", 0.3316, 0.25, 0.9184], ["Ir", "4c", 0.3205, 0.25, 0.5614], ["O", "4a", 0, 0, 0], ["O", "4c", 0.2139, 0.25, 0.3971], ["O", "4c", 0.4581, 0.25, 0.7069], ["O", "8d", 0.1623, 0.0014, 0.6127]], "relaxed_in": "r²SCAN", "starting_structure": "a calculated one from the Alexandria database"}, "values": {"formation_energy_with_its_atom_put_in_its_element_eV": null, "element_as": null, "change_of_net_moment_muB": null}, "ground_state": {"method": "r²SCAN", "program": "dft", "energy_above_hull_meV_per_atom": 2, "magnetic_order": "antiferromagnetic"}, "notes_on_the_results": {"notes": ["Its energy isn't settled. Of the 86 atoms over 5.1 Å away, it moves 1 by more than the 0.5 Å that is allowed. The largest such move is O's 0.57 Å, so the supercell may be too small for it, or the crystal unstable. The crystal itself has a lower form, into which the defect lets it relax. With the atom put back, the supercell of 128 atoms relaxes to 5 meV per atom under the crystal, or 0.58 eV in all. There O has moved furthest, by 0.38 Å, and to within 0.1 Å the space group is P2_12_12_1. In a supercell of 128 atoms that repeats every 13.1 Å, the calculation gave 2.49 eV for the vacancy on O4, against O₂ molecules. The vacancy is set against the supercell relaxed without it, which lies 0.58 eV under the undistorted crystal. A lone vacancy's energy in this crystal may be very different, so nothing here counts as a value. A learned potential (PET-OMat) finds the crystal itself ready to distort, as DFT does, so DFT started from the undistorted crystal. Other minima weren't looked for, and one may be lower.", "The remaining notes are on the crystal's structure and ground state.", "The ground state's band edges weren't searched for again with spin–orbit coupling, so its gap with that may be too wide.", "Without a U, the gap in r²SCAN of a compound with moments on an open d shell can be several times too narrow."]}, "run_times": {"this_property": ["The learned potential PET-OMat, relaxations of a supercell with a vacancy (127 atoms, 4 defect positions): 3.7 min on 16 vCPUs (AMD EPYC).", "r²SCAN relaxation in a fixed cell, 5 runs (9 k-points, spin-polarised): from 2.6 min (128 atoms, 6 steps) to 18 min (127 atoms, 16 steps) on 16 vCPUs, summing to 39 min.", "r²SCAN single point, 2 runs (127 atoms, spin-polarised): 2.2 min (9 k-points) and 9.3 min (3×3×3 k-mesh) on 16 vCPUs.", "r²SCAN single point, 3 runs (spin-polarised): from 6 s (127 atoms, 9 k-points) to 11 s (128 atoms, 3×3×3 k-mesh) on one H100 GPU, summing to 24 s.", "r²SCAN single point, 3 runs (spin-polarised): from 90 s (32 atoms, 36 k-points) to 24 min (127 atoms, 9 k-points) on 4 vCPUs, summing to 27 min.", "Together these used 16 vCPU-hours and 24 s of an H100.", "Its runs, timed or not, include those on the perfect crystal, but not any shared ones behind its element's energy."]}}